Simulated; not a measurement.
{"formula": "Ag(HF2)2F2", "space_group": "C2/m", "property": "relaxed structure and formation energy", "method": {"name": "r²SCAN+rVV10", "program": "dft", "known_error": "On layered crystals in our tests, it missed measured formation enthalpies by 0.08 eV per atom and volumes by 1.9% on average; but in 131 F-rich crystals, r²SCAN+rVV10, mostly without a U, made every volume smaller than the measured one, by 6% on average. Its competing phases and elements may have used any of our builds. Put on one zero, their energies agreed within 0.13 meV per atom in nine of ten, but about one magnetic run in fifty ended in another state."}, "notes": ["The hull is built from a list of measured and predicted phases of these elements, in the same method. Most of those were relaxed by a learned potential and then loosely by DFT, which in a few left the potential's cell as it was.", "In our tests the cohesive energies of 22 transition metals missed by 0.4 eV per atom on average, and a compound carries its elements' errors in proportion.", "The formation energy leaves out zero-point energy, which matters with so much hydrogen.", "A label such as F1 counts that element's sites, in the structure's order.", "The formation energy is relative to fcc Ag, H₂ molecules and F₂ molecules.", "Our list of phases has no other structure of this formula, so none was compared.", "Its gap is called direct or indirect in the zone of the magnetic cell, which is twice as large as the crystal's primitive cell and folds its bands.", "Without a U, the gap in r²SCAN+rVV10 of a compound with moments on an open d shell can be several times too narrow.", "r²SCAN+rVV10 can choose the wrong magnetic order, or give one to a crystal that really has none."], "caution": "Some of these results are doubtful; see the notes after them.", "values": {"formation_energy_eV_per_atom": -1.223, "energy_above_hull_meV_per_atom": 56, "cohesive_energy_eV_per_atom": 2.69, "band_gap_eV": 1.04, "gap_is_direct": true, "least_direct_gap_eV": 1.04, "density_g_per_cm3": 3.66, "volume_Å3_per_atom": 11.28, "magnetic_order": "antiferromagnetic", "kind_of_order_is_decided_in_this_method": true, "net_moment_μB_per_formula_unit": 0.0, "dimensions_of_bonding": 2, "is_polar": false, "nearest_neighbours_Å": {"H–F": 1.14, "Ag–F": 1.88}, "neighbours": {"Ag": "6 F (2 at 1.88 and 4 at 2.03 Å) [AgF₆ octahedron]", "H": "2 F at 1.14 Å (180° apart)", "F1": "1 Ag at 1.88 Å", "F2": "1 H at 1.14 Å and 1 Ag at 2.03 Å"}, "lowest_mixture_of_other_formulas": [{"formula": "AgF3", "space_group": "P6_122", "share_of_atoms": 0.444, "formation_energy_eV_per_atom": -1.177, "structure_is_from": "the Materials Project"}, {"formula": "HF", "space_group": "Cmc2_1", "share_of_atoms": 0.444, "formation_energy_eV_per_atom": -1.678, "structure_is_from": "our own calculations"}, {"formula": "F2", "space_group": "Cmce", "share_of_atoms": 0.111, "formation_energy_eV_per_atom": -0.092, "structure_is_from": "the Materials Project"}], "energy_above_that_mixture_meV_per_atom": 56}, "structure": {"cell": {"a": 8.345, "b": 5.79, "c": 4.743, "beta": 117.66}, "sites": [["Ag", "2a", 0, 0, 0], ["H", "4f", 0.25, 0.25, 0.5], ["F", "4i", 0.2219, 0, 0.9878], ["F", "8j", 0.0979, 0.2504, 0.339]], "relaxed_in": "r²SCAN+rVV10", "before_relaxation": {"source": "a calculated one from the Alexandria database", "space_group": "C2/c", "cell": {"a": 6.449, "b": 9.092, "c": 9.108, "beta": 101.37}, "sites": [["Ag", "4e", 0, 0.1838, 0.25], ["H", "8f", 0.2496, 0.4345, 0.2501], ["F", "8f", 0.1158, 0.1839, 0.0708], ["F", "8f", 0.2122, 0.3501, 0.337], ["F", "8f", 0.2151, 0.0177, 0.3359]]}}, "notes_on_the_results": {"notes": ["DFT reaches this structure both by itself and after a learned potential has taken the relaxation's first steps. No distortion of lower symmetry was looked for, except any that an order of spins or orbitals brings, so the crystal may be unstable against one.", "The crystal's relaxation began in space group C2/c with 18 atoms in the primitive cell, and ended within 0.03 Å of the higher symmetry of space group C2/m.", "The strongest bonds, judged by their lengths, form layers, and the shortest contact between those is F–F at 2.71 Å.", "In its magnetic order, a distortion strains the crystal by up to 0.3% and shifts atoms by up to 0.01 Å, which is averaged out in the structure that is given."]}, "run_times": {"relaxation_and_ground_state": ["The learned potential PET-MAD, first guess at the structure, which DFT may not use (18 atoms): 19 s on 4 vCPUs (AMD EPYC).", "r²SCAN+rVV10 single point, 24 runs (spin-polarised): from 4 s (18 atoms, 48 k-points) to 11 s (36 atoms, 64 k-points, light settings) on 16 vCPUs (AMD EPYC), summing to 2.6 min.", "r²SCAN+rVV10 single point (18 atoms, 96 k-points, light settings): 5 s on 4 vCPUs (AMD EPYC).", "r²SCAN+rVV10 relaxation, 8 runs (spin-polarised): from 6 s (18 atoms, 48 k-points, 2 steps) to 24 s (36 atoms, 30 k-points, 13 steps) on 16 vCPUs (AMD EPYC), summing to 98 s.", "r²SCAN+rVV10 single point with band energies, 2 runs (18 atoms, 200 k-points, spin-polarised): 14 s (bands at 61 k-points) and 15 s (bands at 189 k-points) on 16 vCPUs (AMD EPYC).", "Together these used 77 vCPU-minutes."]}}